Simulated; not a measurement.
{"step": "cyclo[C(C(C)(CH))CHCHC(CH2)CHCH]* + O* → cyclo[C(C(C)2)CHCHC(CH2)CHCH]* + OH*", "face": "Ru(0001)", "about": "Part of a network of reactions for the thermal atomic layer deposition of Ru on itself. The slab was cut from the crystal at rev-vdW-DF2's lattice (a = 2.711, c = 4.276 Å), and is 6.4 Å thick, with its lowest 50% of atoms held. In rev-vdW-DF2's tests of this slab with Cl, CO and an adatom, a finer k-mesh than the energies' moved an energy of adsorption by up to 0.01 eV (0.5%), a wider cell (where the site was the same) by 0.01 eV (0.6%), and more held layers by 0.07 eV (3.3%), where the percentages are of those energies' mean size.", "method": "Plane-wave PAW DFT in our DFT code. rev-vdW-DF2 made the structures and vibrations, from starts that learned potentials proposed, and r²SCAN+rVV10, optB88-vdW and RPBE are single points on those structures. optB88-vdW is close kin to rev-vdW-DF2, so their agreement shows little, and RPBE has no dispersion, so it binds large fragments too weakly. A star marks what is adsorbed. Each fragment is alone in its cell on a clean face, where a film that grows is crowded and rough. Energies are electronic, with no zero-point energy unless they say so. The slab is Ru100, with its lowest 50 atoms held, in a cell of 1.59 nm² by 22.5 Å, with a dipole correction. Its k-mesh is 2×2 shifted for structures and 3×3 shifted for energies, which are extrapolated from a Gaussian smearing of 0.2 eV. Each energy had a search for lower electronic states. rev-vdW-DF2's also tested for a magnet, and the other methods have spin only where it found one. Wavenumbers are with the slab held still, so by the reduced mass the stretch of a bond to one of its atoms is too low, by up to about half where that atom is much the lighter. Reactants and products are each at their lowest found, and apart, from runs that aren't among those timed here. Atoms count as bonded within 1.22 times the sum of their covalent radii plus 0.1 Å, and hollows of different stacking aren't told apart.", "search": "The learned potential PET-MAD began 18 scans and 40 guesses with the bonds half made, and refined the lowest, which it also tried at 24 other places. Another learned potential climbed from 32 copies of the lowest tops. DFT tried 1 of the lowest paths, and a lower one may exist. Moves between sites and conformers are taken to be faster than the step. One calculator jumped between all these structures, which is the likely cause of any warning on its trajectory's energy.", "known_errors": ["Against 15 barriers of small molecules on Ru, Rh, Ir and NiAl, derived from measurements (three are those of functionals that match molecular beams, one of them RPBE), the mean absolute error was 0.41 eV (46% of the mean size) in rev-vdW-DF2, 0.50 (55%) in r²SCAN+rVV10, 0.35 (39%) in optB88-vdW and 0.16 (18%) in RPBE. On average rev-vdW-DF2 put the 7 from the gas 0.56 eV (77%) too low, the 5 splittings on the surface 0.29 eV (31%) too low and the 3 recombinations 0.28 eV (22%) too high. In rev-vdW-DF2, 29 differences between them of over 0.2 eV (0.87 on average) were 58% off, and 86% had the right sign. So rev-vdW-DF2 missed our pass mark (0.2 eV and 25%, with differences under 50% off and 85% right in sign). RPBE met it. Trends between faces are barely tested. No measured case had a halogen, a precursor or a large ligand, or was on Mo or a silicide.", "A random 162 steps were searched again on PET-MAD alone, about three times as hard and from another seed. In rev-vdW-DF2 its top was over 0.1 eV lower (about 14% of a typical barrier) in 24, and that much higher in 11. Only 10 of the lower ones were converged saddles that lead to the products, and those were at most 0.5 eV lower.", "As a test of the program alone, VASP made r²SCAN+rVV10 single points on the same structures for 1099 steps of smaller fragments without spin. Its barriers differed from our DFT code's by a mean 0.004 eV (0.6% of their mean size), and by at most 0.03."], "outcome": "The top is a saddle that was converged on DFT's forces, with a negative curvature along its mode. DFT relaxations from its two sides gave the structures before and after it. Those could stop at 0.05 eV/Å, so either may be a shelf and no true minimum.", "top_above_the_reactants_eV": {"rev-vdW-DF2": 1.57, "r²SCAN+rVV10": 1.7, "optB88-vdW": 1.63, "RPBE": 1.57, "range": "0.13 eV, 8% of their mean size (0.13 eV without RPBE)"}, "reaction_energy_eV": {"rev-vdW-DF2": 0.62, "r²SCAN+rVV10": 0.66, "optB88-vdW": 0.65, "RPBE": 0.59, "range": "0.07 eV, 11% of their mean size (0.04 eV without RPBE)", "signs": "agree"}, "rates": {"about": "By transition-state theory, at kT/h over the highest in free energy of the top and the two sides, with no tunnelling, diffusion or count of equivalent paths. Where two fragments meet, a constant is per site, and is to be multiplied by both coverages. The adsorbate's atoms vibrate harmonically on a rigid slab, with imaginary modes and those under 50 cm⁻¹ raised to that, which understates the entropy of what is loosely bound.", "°C": [200, 300, 400], "forward": {"rev-vdW-DF2_zero_point_change_to_the_top_eV": -0.15, "rev-vdW-DF2_prefactor_over_the_top_at_300_°C_per_s": "1.2e+13", "log10_rate_constant_per_s": {"rev-vdW-DF2": [-2.1, 0.7, 2.6], "r²SCAN+rVV10": [-3.5, -0.5, 1.6], "optB88-vdW": [-2.7, 0.1, 2.1], "RPBE": [-2.0, 0.7, 2.6], "range": [1.5, 1.2, 1.0], "range_without_RPBE": [1.4, 1.2, 1.0]}}, "backward": {"rev-vdW-DF2_zero_point_change_to_the_top_eV": -0.14, "rev-vdW-DF2_prefactor_over_the_top_at_300_°C_per_s": "4.6e+12", "log10_rate_constant_per_s": {"rev-vdW-DF2": [4.0, 5.5, 6.6], "r²SCAN+rVV10": [3.0, 4.7, 5.9], "optB88-vdW": [3.7, 5.3, 6.4], "RPBE": [3.8, 5.3, 6.4], "range": [1.0, 0.8, 0.7], "range_without_RPBE": [1.0, 0.8, 0.7]}}}, "in_rev-vdW-DF2": {"apart": {"cyclo[C(C(C)(CH))CHCHC(CH2)CHCH]*": "C to 3 Ru; C to 1 Ru (×8); C to 2 Ru", "O*": "O to 3 Ru", "cyclo[C(C(C)2)CHCHC(CH2)CHCH]*": "C to 3 Ru (×2); C to 1 Ru (×7)", "OH*": "O to 3 Ru"}, "along_the_path": {"before": {"eV_against_the_top_on_the_structures_mesh": -1.45, "parting_C3–H4_Å": 1.1, "forming_H4–O18_Å": 2.48, "bonded": "C to 3 Ru; C to 1 Ru (×8); C to 2 Ru; O to 3 Ru"}, "top": {"eV_against_the_top_on_the_structures_mesh": 0.0, "parting_C3–H4_Å": 1.49, "forming_H4–O18_Å": 1.25, "bonded": "C to 3 Ru (×2); C to 1 Ru (×8); O to 3 Ru"}, "after": {"eV_against_the_top_on_the_structures_mesh": -0.74, "parting_C3–H4_Å": 3.25, "forming_H4–O18_Å": 0.97, "bonded": "C to 3 Ru (×2); C to 1 Ru (×7); O to 3 Ru"}}, "at_the_top": {"bonds_to_the_slab_Å": {"C1–Ru(s)": [1.99, 2.08, 2.1], "C2–Ru(s)": [2.06], "C3–Ru(s)": [2.02, 2.2, 2.25], "C5–Ru(s)": [2.54], "C6–Ru(s)": [2.21], "C8–Ru(s)": [2.3], "C10–Ru(s)": [2.2], "C11–Ru(s)": [2.24], "C14–Ru(s)": [2.32], "C16–Ru(s)": [2.21], "O18–Ru(s)": [2.05, 2.11, 2.3]}, "own_bonds_Å": {"C1–C2": 1.5, "C2–C3": 1.49, "C2–C5": 1.46, "C5–C6": 1.45, "C6–C8": 1.43, "C8–C10": 1.46, "C10–C11": 1.43, "C10–C14": 1.46, "C5–C16": 1.45, "C14–C16": 1.43, "H4–O18": 1.25}, "bader_charge_e": -1.98, "bader_charges_e": {"C1": -0.49, "C2": -0.08, "C3": -0.56, "C5": -0.04, "C6": -0.1, "C8": -0.1, "C10": -0.07, "C11": -0.15, "C14": -0.1, "C16": -0.1, "O18": -0.94}, "work_function_eV": {"clean": 5.29, "with_it": 4.69}, "d_band_centre_of_the_bonded_atoms_when_clean_eV": -1.46, "largest_move_of_a_slab_atom_Å": 0.14, "wavenumbers_cm-1": "1645i 96 145 190 243 286 304 312 318 349 371 382 416 448 459 470 501 534 579 597 625 643 676 708 726 756 779 795 832 858 901 902 942 955 995 1010 1067 1111 1200 1224 1236 1293 1314 1356 1379 1388 1413 1455 2991 3024 3028 3064 3076 3083", "structure_Å": "C1 0.00 0.00 1.29; C2 -0.12 1.35 1.92; C3 -1.32 2.10 1.44; H4 -2.05 3.34 1.85; C5 1.13 2.08 2.15; C6 2.38 1.36 2.26; H7 2.36 0.32 2.61; C8 3.62 2.05 2.21; H9 4.53 1.53 2.53; C10 3.67 3.51 2.18; C11 4.92 4.22 2.19; H12 4.91 5.27 2.51; H13 5.81 3.68 2.50; C14 2.40 4.22 2.20; H15 2.42 5.27 2.52; C16 1.15 3.53 2.25; H17 0.26 4.04 2.62; O18 -2.65 4.39 1.51; Ru(s) -1.31 -0.89 0.09; Ru(s) 1.48 -0.87 0.11; Ru(s) 0.13 1.55 -0.12; Ru(s) -2.66 1.43 0.08; Ru(s) -1.21 3.86 0.04; Ru(s) 2.89 1.46 0.11; Ru(s) 4.24 3.88 0.08; Ru(s) 1.46 3.92 0.11; Ru(s) -4.00 3.83 0.07; Ru(s) -2.60 6.17 0.05"}}, "notes": ["Whatever has over nine atoms other than H is in a wider cell than the rest. Each energy is taken against its own cell's clean slab."], "run_times": ["a search for a fragment's poses with the learned potential PET-MAD (117 atoms): 842 s on 16 vCPUs (AMD EPYC).", "a search for a step's saddles with the learned potential PET-MAD (118 atoms): 2,191 s on 16 vCPUs (AMD EPYC).", "rev-vdW-DF2 search for a saddle and its ends in our DFT code, with the learned potential PET-MAD choosing the steps (118 atoms): 1,019 s on 16 vCPUs (AMD EPYC).", "rev-vdW-DF2 relaxation of a slab in our DFT code (100 atoms): 82 s on 16 vCPUs (AMD EPYC).", "rev-vdW-DF2 single point on a slab in our DFT code, with a search for lower electronic states, 3 runs (100 to 118 atoms): 38 to 1,127 s each on 16 vCPUs (AMD EPYC).", "r²SCAN+rVV10 single point on a slab in our DFT code, with a search for lower electronic states, 2 runs (100 to 118 atoms): 295 to 347 s each on 16 vCPUs (AMD EPYC).", "optB88-vdW single point on a slab in our DFT code, with a search for lower electronic states, 2 runs (100 to 118 atoms): 97 to 149 s each on 16 vCPUs (AMD EPYC).", "RPBE single point on a slab in our DFT code, with a search for lower electronic states, 2 runs (100 to 118 atoms): 71 to 126 s each on 16 vCPUs (AMD EPYC).", "searches for saddles and their ends with a learned potential, and not DFT (118 atoms): 20 s on one shared H100.", "rev-vdW-DF2 force constants of an adsorbate by finite differences in our DFT code, 3 runs (118 atoms): 1,167 to 1,616 s each on 16 vCPUs (AMD EPYC)."]}